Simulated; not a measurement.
{"formula": "K3Er3ZrSe8", "space_group": "R-3m", "property": "refractive index and optical absorption", "method": {"name": "r²SCAN+rVV10 by independent particles, moved to HSE06's gap, without excitons, local fields, phonons or spin–orbit coupling", "program": "our DFT code", "known_error": "We have no test with 4f electrons held in the core, and in our tests on 54 other crystals with direct gaps over 1.2 eV, it missed the refractive index measured below the gap by 3% on average."}, "notes": ["The 4f electrons of Er are held in the core, so every transition from or to them is missing, and the real crystal can absorb light below these onsets.", "The onsets share the error of HSE06's gap. In our tests on six semiconductors with 4f electrons in the core, HSE06's gap was narrower than the measured one, mostly an edge of absorption, by 0.35 eV on average and by up to 0.6.", "The remaining notes are on the crystal's structure and ground state.", "Er is calculated as trivalent, with its 4f electrons held in the core, so their moment and levels are left out. Its PAW file is pslibrary's, regenerated with an added f projector that was set by agreement with VASP.", "The gap in r²SCAN+rVV10 is typically 20 to 30% too narrow, by our tests."], "structure": {"cell": {"a": 8.092, "c": 23.028}, "sites": [["K", "9d", 0.5, 0, 0.5], ["Er", "9e", 0.5, 0, 0], ["Zr", "3a", 0, 0, 0], ["Se", "6c", 0, 0, 0.2648], ["Se", "18h", 0.1611, 0.8389, 0.0667]], "relaxed_in": "r²SCAN+rVV10", "starting_structure": "a calculated one from the Alexandria database"}, "values": {"refractive_index_at_long_wavelengths": 2.37, "electronic_permittivity": 5.63, "refractive_index_at_589_nm": 2.62, "refractive_index_at_589_nm_by_polarisation": {"across c": 2.73, "along c": 2.38}, "birefringence_at_long_wavelengths": 0.202, "birefringence_at_589_nm": 0.349, "abbe_number": null, "onset_of_direct_absorption_at_1_per_μm_eV": 2.32, "onset_above_band_gap_eV": 0.16, "onset_of_direct_absorption_at_10_per_μm_eV": 3.01, "direct_absorption_at_589_nm_per_μm": 0, "efficiency_of_an_ideal_solar_cell_0.5_μm_thick_by_direct_absorption_percent": 15.1}, "ground_state": {"method": "r²SCAN+rVV10", "program": "our DFT code", "energy_above_hull_meV_per_atom": 6, "magnetic_order_without_4f_moments": "none"}, "notes_on_the_results": {"notes": ["Every transition is moved up by 0.47 eV, which makes the least direct gap 2.16 eV, as in HSE06. That is also its band gap.", "The transition across r²SCAN+rVV10's least direct gap, at Γ, is weak: its Kane energy 2|p|²/m is 0.09 eV, as a mean over polarisations (0.13 across c and 0.00 along c). That is summed over the 2 transitions within about 0.03 eV of the lowest. The first transition at that point whose mean Kane energy is 1 eV or more lies 0.95 eV higher.", "Some polarisation reaches 1 per μm at 2.30 eV, and at 2.70 eV all of them do, a spread of 0.40 eV. By axis, it is first reached at 2.30 eV across c and 2.70 eV along c.", "Up to 9 eV, the mean ε₂, smoothed by 0.1 eV, has peaks of 5.8 at 3.4 eV, 5.2 at 4.7 eV, 6.3 at 5.8 eV and 7.2 at 6.9 eV.", "The mean index rises by 0.2470 from 656 to 486 nm, for an Abbe number of 6.6, which doesn't count, since the crystal absorbs at or near those wavelengths.", "Sunlight (AM1.5G) offers 11.3 mA/cm² above the band gap of 2.16 eV, of which a film 500 nm thick on a mirror, with no reflection at its front, absorbs 8.8. With only the radiative loss of a perfect absorber with that gap, a film's efficiency would be 15.1%."]}, "run_times": {"this_property": ["Our DFT code, HSE06 single point with band energies (15 atoms, 25 k-points, bands at 3 k-points): 3.0 min on 16 vCPUs (Intel Xeon).", "Our DFT code, r²SCAN+rVV10 single point with independent-particle optics (15 atoms, 50 k-points, 197 bands, k·p interpolation between the k-points): 2.4 min on 4 vCPUs (Intel Xeon).", "Our DFT code, r²SCAN+rVV10 single point with independent-particle optics (15 atoms, 50 k-points, 1 k-point for the optics, 48 empty bands): 72 s on 4 vCPUs (Intel Xeon).", "Together these used 63 vCPU-minutes."]}}